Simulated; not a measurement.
{"formula": "Cs2TlBiF6", "space_group": "Fm-3m", "property": "Seebeck coefficient against doping and temperature", "of": {"carriers": "holes"}, "method": {"name": "Boltzmann equation at a constant relaxation time, on r²SCAN's bands with spin–orbit coupling", "program": "The DFT code and BoltzTraP2 26.3.1", "known_error": "In our only tests with gaps over 1 eV in r²SCAN, on three oxides and TiCoSb, whose gaps reach 2.2 eV, it fell short of all 14 measured coefficients, typically by a third."}, "notes": ["BoltzTraP2 interpolated the bands from 36 k-points that symmetry leaves distinct, and misses further points near the edges by about 1 meV.", "Each mass is that of one parabolic band with as many holes and the same conductivity or Seebeck coefficient.", "While one sign of carrier conducts, the coefficient depends on how the relaxation time changes with energy, and not on its length. The second set of values has scattering in proportion to the density of states, which in doped crystals missed measurements by more, nearly always falling short, and sometimes had the wrong sign.", "The highest power factor is sought among the dopings of 10¹⁷ to 10²¹ per cm³ that give the coefficient the carriers' own sign, and leave the Fermi level within 0.5 eV of the gap.", "Doping only moves the Fermi level in the static crystal's bands, which is crude at 10²¹ per cm³. Phonon drag and polarons are left out, and whether the crystal can be so doped or so heated isn't calculated.", "The remaining notes are on the crystal's structure and ground state.", "A real form can lie above another if it is made at high pressure or temperature. DFT can also misrank two forms, as r²SCAN puts rutile above anatase, and hcp Co above bcc.", "Without spin–orbit coupling, the gap in r²SCAN of a compound of Pb, Bi or Po can be far wider than the real one, as it is in PbTe and Bi₂Te₃.", "With spin–orbit coupling a gap in r²SCAN is usually too narrow, so it needn't be nearer the real one than the gap without."], "caution": "Some of these results are doubtful; see the notes after them.", "values": {"net_doping_per_cm3": [1e+18, 1e+19, 1e+20, 1e+21], "seebeck_coefficient_microvolt_per_K": {"300 K": [371, 184, 56, null], "600 K": [464, 270, 107, null], "900 K": [521, 325, 149, null]}, "seebeck_coefficient_with_scattering_by_density_of_states_microvolt_per_K": {"300 K": [319, 140, 30, null], "600 K": [409, 217, 63, null], "900 K": [461, 266, 94, null]}, "conductivity_over_relaxation_time_1e18_per_ohm_m_s": {"300 K": [0.07, 0.69, 6.1, null], "600 K": [0.065, 0.64, 5.9, null], "900 K": [0.061, 0.6, 5.6, null]}, "fermi_level_below_the_valence_band_top_eV": {"300 K": [-0.05, 0.03, 0.18, null], "600 K": [-0.15, -0.02, 0.17, null], "900 K": [-0.28, -0.09, 0.14, null]}, "conductivity_mass_in_electron_masses": {"300 K": [0.4, 0.41, 0.46, null], "600 K": [0.43, 0.44, 0.48, null], "900 K": [0.46, 0.47, 0.5, null]}, "seebeck_mass_in_electron_masses": {"300 K": [0.39, 0.39, 0.41, null], "600 K": [0.4, 0.4, 0.42, null], "900 K": [0.41, 0.41, 0.43, null]}, "highest_power_factor_over_relaxation_time_1e10_W_per_m_K2_s": {"300 K": 2.5, "600 K": 6.9, "900 K": 12}, "doping_at_that_power_factor_per_cm3": {"300 K": 2e+19, "600 K": 6e+19, "900 K": 1e+20}, "seebeck_coefficient_at_that_power_factor_microvolt_per_K": {"300 K": 136, "600 K": 134, "900 K": 134}, "gap_of_these_bands_eV": 2.18}, "structure": {"cell": {"a": 9.79}, "sites": [["Cs", "8c", 0.25, 0.25, 0.25], ["Tl", "4a", 0, 0, 0], ["Bi", "4b", 0.5, 0.5, 0.5], ["F", "24e", 0.2698, 0, 0]], "relaxed_in": "r²SCAN", "starting_structure": "a measured one from the Crystallography Open Database"}, "ground_state": {"method": "r²SCAN", "program": "dft", "energy_above_hull_meV_per_atom": 26, "magnetic_order": "none"}, "notes_on_the_results": {"notes": ["The bands have a gap of 2.18 eV, against a gap of 3.31 eV without spin–orbit coupling.", "Within 0.3 eV of their top, the valence bands have maxima at Γ (one valley).", "A null Seebeck coefficient at one doping is where the Fermi level would lie over 0.5 eV beyond the gap, which wasn't calculated.", "The remaining notes are on the crystal's structure and ground state.", "Another structure of this formula, one from Alexandria in space group P2_1/c, lies 14 meV per atom below the crystal."]}, "run_times": {"this_property": ["r²SCAN+SOC single point with band energies, 3 runs (10 atoms, 4×4×4 k-mesh): from 8 s (bands at 10 k-points) to 11 s (bands at 34 k-points) on 16 vCPUs, summing to 30 s.", "BoltzTraP2, band interpolation and Boltzmann transport (10 atoms, 2 bands, 36 irreducible k-points): 3 s on 4 vCPUs (AMD EPYC).", "BoltzTraP2, band interpolation and search for valleys (10 atoms, 2 bands, 36 irreducible k-points): 2 s on 4 vCPUs (AMD EPYC).", "Together these used 8.3 vCPU-minutes."]}}